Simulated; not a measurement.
{"material": "amorphous Si₀.₉Al₀.₁O₀.₄₃N₁.₀₁ on 4H-SiC", "family": "amorphous insulators on GaN and silicon carbide", "design": {"channel": "4H-SiC", "host": "Si", "guest": "Al", "share": 0.1, "nitrogen": 0.7}, "what": "one periodic stack of amorphous Si₀.₉Al₀.₁O₀.₄₃N₁.₀₁ and 4H-SiC(0001), with two interfaces", "formula": "Al5C120H24N57O24Si165", "method": "Quenched from the melt with the learned potential PET-MAD, and partly relaxed in r²SCAN with the channel's inner planes held. The barriers use this stack's line-up, HSE06 edges for the channel, and dielectric-dependent PBE0 edges for the vibrating glass. The channel is two mirrored halves, whose backs are capped with hydrogen and face each other across a gap.", "check_against_measurements": {"summary": "Barriers for holes were compared with 18 photoemission values from three groups, mostly of simple oxides on GaN. A change of insulator within one group's values was 0.63 eV off, against 1.03 eV for predicting no change, but among the metal oxides alone it was hardly better than predicting no change. Barriers for electrons failed the same check (1.6 eV off, no better than no change), and oxynitrides, the interface's own dipole and the other properties are unchecked.", "properties": {"barrier for holes": {"bar": "missed, with an error in a change of 0.63 eV, where 0.5 was allowed and predicting no change gives 1.03", "least_change_taken_as_resolved": "0.65 eV"}}, "failed": {"barrier for electrons": "an error in a change of 1.63 eV, against a bar of 0.50 and 1.60 for predicting no change"}}, "known_limit": "Against 12 measured cases on GaN and SiC, ten of this method's conduction edges were within about 0.8 eV, as often high as low. MgO's was about 3 eV too low, and that of an oxide of Al and Ti 1.5 eV too high. So a change in the barrier for electrons between insulators was no better than predicting none.", "caveats": ["By our own rule, a cell is partly crystallised if its cations' strongest Bragg peak is over half a perfect crystal's. Glassy ones have 0.15 to 0.4 of it, and some lie between.", "The hybrid's gaps of these glasses can miss those of real films by about 2 eV either way. Silica's is 9.9 eV against a measured 8.9 (Afanas'ev and Stesmans, 2000), and MgO's barriers on GaN are 2.3 eV for holes and 0.1 for electrons, against a measured 1.2 and 2.8 (Supardan and colleagues, 2019)."], "quench_ps": 13.8, "partly_crystallised": false, "strongest_bragg_peak_of_the_cations": 0.198, "barriers_ev": {"electrons": 2.781, "holes": -0.388}, "r2scan_gap_at_one_k_point_ev": 0.669, "largest_force_left_ev_angstrom": 0.041, "structure_from_learned_potential": {"lattice_angstrom": [[9.228, 5.328, 0.0], [-9.228, 5.328, 0.0], [0.0, 0.0, 44.872]], "sites_fractional": [["Si", 0.0082, 0.5148, 0.6115], ["Si", 0.1748, 0.842, 0.6103], ["Si", 0.0054, 0.004, 0.6095], ["Si", 0.1703, 0.3484, 0.61], ["Si", 0.3482, 0.6785, 0.6097], ["Si", 0.3347, 0.1723, 0.6103], ["Si", 0.5035, 0.5089, 0.6111], ["Si", 0.6774, 0.8411, 0.6096], ["Si", 0.5102, 0.0131, 0.6111], ["Si", 0.6699, 0.3434, 0.6106], ["Si", 0.834, 0.6675, 0.6113], ["Si", 0.8395, 0.1789, 0.6096], ["C", 0.1769, 0.6761, 0.5971], ["C", 0.3404, 0.0077, 0.5967], ["C", 0.1692, 0.1757, 0.5973], ["C", 0.3392, 0.5076, 0.5961], ["C", 0.5111, 0.8456, 0.5972], ["C", 0.5019, 0.3402, 0.5977], ["C", 0.6715, 0.6713, 0.596], ["C", 0.8407, 0.0097, 0.597], ["C", 0.6726, 0.1775, 0.5965], ["C", 0.8384, 0.5063, 0.5974], ["C", 0.0026, 0.8344, 0.5968], ["C", 0.0035, 0.3446, 0.5962], ["Si", 0.1684, 0.6681, 0.5546], ["Si", 0.3347, 0.001, 0.5545], ["Si", 0.1669, 0.1684, 0.5546], ["Si", 0.3343, 0.5009, 0.5543], ["Si", 0.5016, 0.8355, 0.5546], ["Si", 0.5, 0.3345, 0.5548], ["Si", 0.6676, 0.6671, 0.5543], ["Si", 0.8345, 0.0015, 0.5544], ["Si", 0.6676, 0.1686, 0.5543], ["Si", 0.8343, 0.501, 0.5546], ["Si", 0.9997, 0.8326, 0.5545], ["Si", 0.0003, 0.3354, 0.5543], ["C", 0.1667, 0.5, 0.5407], ["C", 0.3333, 0.8333, 0.5407], ["C", 0.1667, 1.0, 0.5407], ["C", 0.3333, 0.3333, 0.5407], ["C", 0.5, 0.6667, 0.5407], ["C", 0.5, 0.1667, 0.5407], ["C", 0.6667, 0.5, 0.5407], ["C", 0.8333, 0.8333, 0.5407], ["C", 0.6667, 1.0, 0.5407], ["C", 0.8333, 0.3333, 0.5407], ["C", 0.0, 0.6667, 0.5407], ["C", 0.0, 0.1667, 0.5407], ["Si", 0.1667, 0.5, 0.4985], ["Si", 0.3333, 0.8333, 0.4985], ["Si", 0.1667, 1.0, 0.4985], ["Si", 0.3333, 0.3333, 0.4985], ["Si", 0.5, 0.6667, 0.4985], ["Si", 0.5, 0.1667, 0.4985], ["Si", 0.6667, 0.5, 0.4985], ["Si", 0.8333, 0.8333, 0.4985], ["Si", 0.6667, 1.0, 0.4985], ["Si", 0.8333, 0.3333, 0.4985], ["Si", 0.0, 0.6667, 0.4985], ["Si", 0.0, 0.1667, 0.4985], ["C", 0.1667, 0.6667, 0.4844], ["C", 0.3333, 0.0, 0.4844], ["C", 0.1667, 0.1667, 0.4844], ["C", 0.3333, 0.5, 0.4844], ["C", 0.5, 0.8333, 0.4844], ["C", 0.5, 0.3333, 0.4844], ["C", 0.6667, 0.6667, 0.4844], ["C", 0.8333, 0.0, 0.4844], ["C", 0.6667, 0.1667, 0.4844], ["C", 0.8333, 0.5, 0.4844], ["C", 0.0, 0.8333, 0.4844], ["C", 0.0, 0.3333, 0.4844], ["Si", 0.1667, 0.6667, 0.4424], ["Si", 0.3333, 0.0, 0.4424], ["Si", 0.1667, 0.1667, 0.4424], ["Si", 0.3333, 0.5, 0.4424], ["Si", 0.5, 0.8333, 0.4424], ["Si", 0.5, 0.3333, 0.4424], ["Si", 0.6667, 0.6667, 0.4424], ["Si", 0.8333, 0.0, 0.4424], ["Si", 0.6667, 0.1667, 0.4424], ["Si", 0.8333, 0.5, 0.4424], ["Si", 0.0, 0.8333, 0.4424], ["Si", 0.0, 0.3333, 0.4424], ["C", 1.0, 0.5, 0.4285], ["C", 0.1667, 0.8333, 0.4285], ["C", 0.0, 0.0, 0.4285], ["C", 0.1667, 0.3333, 0.4285], ["C", 0.3333, 0.6667, 0.4285], ["C", 0.3333, 0.1667, 0.4285], ["C", 0.5, 0.5, 0.4285], ["C", 0.6667, 0.8333, 0.4285], ["C", 0.5, 1.0, 0.4285], ["C", 0.6667, 0.3333, 0.4285], ["C", 0.8333, 0.6667, 0.4285], ["C", 0.8333, 0.1667, 0.4285], ["Si", 1.0, 0.5, 0.3863], ["Si", 0.1667, 0.8333, 0.3863], ["Si", 0.0, 0.0, 0.3863], ["Si", 0.1667, 0.3333, 0.3863], ["Si", 0.3333, 0.6667, 0.3863], ["Si", 0.3333, 0.1667, 0.3863], ["Si", 0.5, 0.5, 0.3863], ["Si", 0.6667, 0.8333, 0.3863], ["Si", 0.5, 1.0, 0.3863], ["Si", 0.6667, 0.3333, 0.3863], ["Si", 0.8333, 0.6667, 0.3863], ["Si", 0.8333, 0.1667, 0.3863], ["C", 0.1667, 0.6667, 0.3722], ["C", 0.3333, 0.0, 0.3722], ["C", 0.1667, 0.1667, 0.3722], ["C", 0.3333, 0.5, 0.3722], ["C", 0.5, 0.8333, 0.3722], ["C", 0.5, 0.3333, 0.3722], ["C", 0.6667, 0.6667, 0.3722], ["C", 0.8333, 0.0, 0.3722], ["C", 0.6667, 0.1667, 0.3722], ["C", 0.8333, 0.5, 0.3722], ["C", 0.0, 0.8333, 0.3722], ["C", 0.0, 0.3333, 0.3722], ["H", 0.1667, 0.6667, 0.3484], ["H", 0.3333, 0.0, 0.3484], ["H", 0.1667, 0.1667, 0.3484], ["H", 0.3333, 0.5, 0.3484], ["H", 0.5, 0.8333, 0.3484], ["H", 0.5, 0.3333, 0.3484], ["H", 0.6667, 0.6667, 0.3484], ["H", 0.8333, 0.0, 0.3484], ["H", 0.6667, 0.1667, 0.3484], ["H", 0.8333, 0.5, 0.3484], ["H", 0.0, 0.8333, 0.3484], ["H", 0.0, 0.3333, 0.3484], ["Si", 0.001, 0.5021, 0.0005], ["Si", 0.1606, 0.8324, 0.9993], ["Si", 0.9932, 0.9972, 0.0008], ["Si", 0.169, 0.3391, 0.9987], ["Si", 0.3387, 0.6743, 0.0022], ["Si", 0.325, 0.1639, 0.9991], ["Si", 0.4986, 0.495, 0.9995], ["Si", 0.6655, 0.8344, 0.9973], ["Si", 0.5011, 0.0018, 0.9987], ["Si", 0.6625, 0.3263, 0.0026], ["Si", 0.8288, 0.6586, 0.0005], ["Si", 0.8315, 0.1676, 0.0017], ["C", 0.1683, 0.6699, 0.0142], ["C", 0.3307, 0.999, 0.012], ["C", 0.1614, 0.1678, 0.0136], ["C", 0.3353, 0.5032, 0.0136], ["C", 0.5034, 0.8374, 0.0137], ["C", 0.4946, 0.3287, 0.0146], ["C", 0.6642, 0.666, 0.0123], ["C", 0.8293, 0.998, 0.0135], ["C", 0.6635, 0.1628, 0.0156], ["C", 0.8323, 0.4958, 0.0152], ["C", 0.9946, 0.8303, 0.0143], ["C", 0.0021, 0.3355, 0.0133], ["Si", 0.167, 0.6677, 0.0564], ["Si", 0.3331, 0.0001, 0.0554], ["Si", 0.1658, 0.1674, 0.056], ["Si", 0.3339, 0.5003, 0.0562], ["Si", 0.5012, 0.8344, 0.0562], ["Si", 0.4985, 0.3322, 0.0564], ["Si", 0.6662, 0.6668, 0.0555], ["Si", 0.8323, 0.9989, 0.0561], ["Si", 0.6655, 0.1657, 0.0569], ["Si", 0.8336, 0.4994, 0.0567], ["Si", 0.999, 0.8326, 0.0563], ["Si", 0.0009, 0.3339, 0.056], ["C", 0.1667, 0.5, 0.07], ["C", 0.3333, 0.8333, 0.07], ["C", 0.1667, 1.0, 0.07], ["C", 0.3333, 0.3333, 0.07], ["C", 0.5, 0.6667, 0.07], ["C", 0.5, 0.1667, 0.07], ["C", 0.6667, 0.5, 0.07], ["C", 0.8333, 0.8333, 0.07], ["C", 0.6667, 1.0, 0.07], ["C", 0.8333, 0.3333, 0.07], ["C", 0.0, 0.6667, 0.07], ["C", 0.0, 0.1667, 0.07], ["Si", 0.1667, 0.5, 0.1122], ["Si", 0.3333, 0.8333, 0.1122], ["Si", 0.1667, 1.0, 0.1122], ["Si", 0.3333, 0.3333, 0.1122], ["Si", 0.5, 0.6667, 0.1122], ["Si", 0.5, 0.1667, 0.1122], ["Si", 0.6667, 0.5, 0.1122], ["Si", 0.8333, 0.8333, 0.1122], ["Si", 0.6667, 1.0, 0.1122], ["Si", 0.8333, 0.3333, 0.1122], ["Si", 0.0, 0.6667, 0.1122], ["Si", 0.0, 0.1667, 0.1122], ["C", 0.1667, 0.6667, 0.1263], ["C", 0.3333, 0.0, 0.1263], ["C", 0.1667, 0.1667, 0.1263], ["C", 0.3333, 0.5, 0.1263], ["C", 0.5, 0.8333, 0.1263], ["C", 0.5, 0.3333, 0.1263], ["C", 0.6667, 0.6667, 0.1263], ["C", 0.8333, 0.0, 0.1263], ["C", 0.6667, 0.1667, 0.1263], ["C", 0.8333, 0.5, 0.1263], ["C", 0.0, 0.8333, 0.1263], ["C", 0.0, 0.3333, 0.1263], ["Si", 0.1667, 0.6667, 0.1683], ["Si", 0.3333, 0.0, 0.1683], ["Si", 0.1667, 0.1667, 0.1683], ["Si", 0.3333, 0.5, 0.1683], ["Si", 0.5, 0.8333, 0.1683], ["Si", 0.5, 0.3333, 0.1683], ["Si", 0.6667, 0.6667, 0.1683], ["Si", 0.8333, 0.0, 0.1683], ["Si", 0.6667, 0.1667, 0.1683], ["Si", 0.8333, 0.5, 0.1683], ["Si", 0.0, 0.8333, 0.1683], ["Si", 0.0, 0.3333, 0.1683], ["C", 1.0, 0.5, 0.1822], ["C", 0.1667, 0.8333, 0.1822], ["C", 0.0, 0.0, 0.1822], ["C", 0.1667, 0.3333, 0.1822], ["C", 0.3333, 0.6667, 0.1822], ["C", 0.3333, 0.1667, 0.1822], ["C", 0.5, 0.5, 0.1822], ["C", 0.6667, 0.8333, 0.1822], ["C", 0.5, 1.0, 0.1822], ["C", 0.6667, 0.3333, 0.1822], ["C", 0.8333, 0.6667, 0.1822], ["C", 0.8333, 0.1667, 0.1822], ["Si", 1.0, 0.5, 0.2244], ["Si", 0.1667, 0.8333, 0.2244], ["Si", 0.0, 0.0, 0.2244], ["Si", 0.1667, 0.3333, 0.2244], ["Si", 0.3333, 0.6667, 0.2244], ["Si", 0.3333, 0.1667, 0.2244], ["Si", 0.5, 0.5, 0.2244], ["Si", 0.6667, 0.8333, 0.2244], ["Si", 0.5, 1.0, 0.2244], ["Si", 0.6667, 0.3333, 0.2244], ["Si", 0.8333, 0.6667, 0.2244], ["Si", 0.8333, 0.1667, 0.2244], ["C", 0.1667, 0.6667, 0.2385], ["C", 0.3333, 0.0, 0.2385], ["C", 0.1667, 0.1667, 0.2385], ["C", 0.3333, 0.5, 0.2385], ["C", 0.5, 0.8333, 0.2385], ["C", 0.5, 0.3333, 0.2385], ["C", 0.6667, 0.6667, 0.2385], ["C", 0.8333, 0.0, 0.2385], ["C", 0.6667, 0.1667, 0.2385], ["C", 0.8333, 0.5, 0.2385], ["C", 0.0, 0.8333, 0.2385], ["C", 0.0, 0.3333, 0.2385], ["H", 0.1667, 0.6667, 0.2624], ["H", 0.3333, 0.0, 0.2624], ["H", 0.1667, 0.1667, 0.2624], ["H", 0.3333, 0.5, 0.2624], ["H", 0.5, 0.8333, 0.2624], ["H", 0.5, 0.3333, 0.2624], ["H", 0.6667, 0.6667, 0.2624], ["H", 0.8333, 0.0, 0.2624], ["H", 0.6667, 0.1667, 0.2624], ["H", 0.8333, 0.5, 0.2624], ["H", 0.0, 0.8333, 0.2624], ["H", 0.0, 0.3333, 0.2624], ["N", 0.5005, 0.4963, 0.8251], ["N", 0.4885, 0.3072, 0.8612], ["O", 0.9866, 0.9849, 0.9634], ["Si", 0.079, 0.5369, 0.7269], ["Si", 0.1219, 0.4525, 0.8644], ["Si", 0.3506, 0.3589, 0.8057], ["Si", 0.7881, 0.6195, 0.8962], ["N", 0.1292, 0.8314, 0.9607], ["N", 0.347, 0.446, 0.7178], ["Si", 0.8463, 0.8512, 0.6647], ["Si", 0.7742, 0.3078, 0.7236], ["Al", 0.3219, 0.3358, 0.8677], ["N", 0.9077, 0.4593, 0.7063], ["Al", 0.3847, 0.0146, 0.871], ["N", 0.5507, 0.7337, 0.7018], ["O", 0.5414, 0.0483, 0.6476], ["O", 0.6831, 0.0728, 0.8706], ["Si", 0.4942, 0.4305, 0.7306], ["Si", 0.7234, 0.6546, 0.7731], ["N", 0.1486, 0.15, 0.7408], ["N", 0.759, 0.7168, 0.8102], ["N", 0.4965, 0.7301, 0.804], ["N", 0.7573, 0.7465, 0.9096], ["N", 0.2425, 0.8653, 0.8927], ["N", 0.0081, 0.9848, 0.6482], ["Si", 0.016, 0.1165, 0.8169], ["O", 0.9689, 0.7238, 0.6979], ["N", 0.0761, 0.3859, 0.7421], ["N", 0.4671, 0.8217, 0.905], ["N", 0.2133, 0.5863, 0.6989], ["O", 0.2749, 0.4644, 0.8726], ["N", 0.9623, 0.6672, 0.9095], ["Si", 0.0405, 0.0559, 0.71], ["N", 0.6673, 0.348, 0.6504], ["Al", 0.4954, 0.154, 0.7708], ["Si", 0.6403, 0.4884, 0.6661], ["N", 0.2847, 0.1559, 0.9608], ["N", 0.3275, 0.9845, 0.7523], ["Si", 0.6811, 0.1763, 0.9491], ["Si", 0.3767, 0.6257, 0.717], ["N", 0.7503, 0.5706, 0.8599], ["N", 0.1775, 0.0216, 0.6989], ["Si", 0.2764, 0.729, 0.894], ["Si", 0.5012, 0.8456, 0.9433], ["N", 0.8108, 0.7816, 0.7459], ["Si", 0.9372, 0.5928, 0.6763], ["N", 0.6565, 0.3126, 0.9641], ["O", 0.7041, 0.3948, 0.8138], ["N", 0.2018, 0.3789, 0.9591], ["Si", 0.1775, 0.004, 0.6621], ["Si", 0.6596, 0.4658, 0.9508], ["Al", 0.8457, 0.9133, 0.8719], ["O", 0.1224, 0.4742, 0.8275], ["N", 0.0362, 0.5531, 0.6504], ["N", 0.0325, 0.531, 0.9619], ["N", 0.8384, 0.1969, 0.6494], ["Si", 0.677, 0.1949, 0.6622], ["N", 0.6528, 0.8402, 0.9579], ["N", 0.3659, 0.6752, 0.6482], ["O", 0.4777, 0.1316, 0.9018], ["Si", 0.2455, 0.1012, 0.8172], ["Si", 0.8806, 0.7087, 0.8366], ["O", 0.2066, 0.5919, 0.917], ["N", 0.8624, 0.9274, 0.6985], ["Si", 0.0726, 0.8366, 0.8916], ["N", 0.5405, 0.5596, 0.7609], ["N", 0.9389, 0.1832, 0.7903], ["O", 0.6616, 0.4473, 0.9135], ["Si", 0.7376, 0.097, 0.7734], ["N", 0.2646, 0.432, 0.7846], ["Si", 0.579, 0.8974, 0.8721], ["O", 0.9117, 0.0489, 0.8442], ["Si", 0.989, 0.6611, 0.9468], ["Si", 0.3318, 0.3289, 0.9449], ["Si", 0.7283, 0.8531, 0.7258], ["O", 0.7462, 0.2223, 0.9167], ["N", 0.001, 0.4809, 0.7852], ["N", 0.8027, 0.5546, 0.7639], ["N", 0.3633, 0.6985, 0.7498], ["O", 0.2876, 0.0173, 0.8406], ["O", 0.1803, 0.8646, 0.6469], ["Si", 0.0657, 0.3654, 0.781], ["Si", 0.7815, 0.8837, 0.9297], ["N", 0.9703, 0.8389, 0.8628], ["Si", 0.1956, 0.5531, 0.6624], ["N", 0.1047, 0.6933, 0.7431], ["N", 0.648, 0.8008, 0.8573], ["O", 0.0795, 0.0123, 0.803], ["N", 0.2091, 0.2385, 0.8315], ["Si", 0.1374, 0.993, 0.9478], ["N", 0.8195, 0.6192, 0.9625], ["N", 0.6884, 0.8288, 0.6479], ["O", 0.723, 0.9794, 0.7461], ["N", 0.517, 0.5268, 0.6501], ["N", 0.725, 0.2395, 0.7571], ["N", 0.9739, 0.3187, 0.8787], ["O", 0.31, 0.1506, 0.6466], ["O", 0.3488, 0.6902, 0.9634], ["N", 0.2692, 0.7728, 0.7986], ["Si", 0.0021, 0.2496, 0.6652], ["N", 0.9714, 0.6425, 0.8183], ["N", 0.569, 0.0259, 0.7919], ["O", 0.6242, 0.4886, 0.702], ["N", 0.8351, 0.0207, 0.9059], ["N", 0.8181, 0.6486, 0.6532], ["N", 0.4539, 0.2559, 0.7354], ["O", 0.6779, 0.1923, 0.6979], ["Si", 0.6145, 0.434, 0.839], ["Si", 0.2673, 0.8018, 0.7595], ["Si", 0.2863, 0.1008, 0.7328], ["Si", 0.4989, 0.2897, 0.8976], ["Si", 0.5989, 0.69, 0.8272], ["Si", 0.1833, 0.5265, 0.949], ["O", 0.0951, 0.9759, 0.9132], ["Si", 0.8553, 0.4982, 0.7941], ["Si", 0.8309, 0.1749, 0.8919], ["O", 0.4507, 0.8937, 0.8485], ["O", 0.1824, 0.6342, 0.8657], ["Si", 0.5286, 0.6937, 0.664], ["O", 0.817, 0.1717, 0.966], ["N", 0.5241, 0.0059, 0.9595], ["N", 0.0467, 0.2127, 0.6971], ["N", 0.5002, 0.463, 0.9611], ["Al", 0.9315, 0.6985, 0.7375], ["Si", 0.1717, 0.3133, 0.7264], ["N", 0.3589, 0.3134, 0.9088], ["Si", 0.4526, 0.8652, 0.8101], ["Si", 0.4098, 0.6059, 0.7755], ["N", 0.1538, 0.3777, 0.648], ["N", 0.388, 0.2217, 0.7955], ["Si", 0.1137, 0.6141, 0.8123]]}, "structure_after_r2scan": {"lattice_angstrom": [[9.228, 5.328, 0.0], [-9.228, 5.328, 0.0], [0.0, 0.0, 44.872]], "sites_fractional": [["Si", 0.0048, 0.5099, 0.6118], ["Si", 0.1719, 0.8371, 0.6101], ["Si", 0.0017, 0.9977, 0.6101], ["Si", 0.1666, 0.3429, 0.6105], ["Si", 0.3442, 0.6733, 0.6102], ["Si", 0.3308, 0.1665, 0.6107], ["Si", 0.5, 0.5035, 0.6111], ["Si", 0.6736, 0.8358, 0.6103], ["Si", 0.5066, 0.0082, 0.6109], ["Si", 0.6667, 0.3378, 0.6107], ["Si", 0.8301, 0.6622, 0.6115], ["Si", 0.8362, 0.1743, 0.6101], ["C", 0.1737, 0.6713, 0.5971], ["C", 0.3378, 0.0036, 0.5964], ["C", 0.166, 0.1709, 0.5974], ["C", 0.3359, 0.5031, 0.5961], ["C", 0.5076, 0.8409, 0.5973], ["C", 0.4988, 0.3351, 0.5977], ["C", 0.6684, 0.6672, 0.5959], ["C", 0.8375, 0.005, 0.5973], ["C", 0.6699, 0.173, 0.5962], ["C", 0.8352, 0.5018, 0.5973], ["C", 0.9999, 0.8298, 0.5966], ["C", 0.0003, 0.34, 0.5961], ["Si", 0.168, 0.6672, 0.5548], ["Si", 0.3344, 0.0005, 0.5546], ["Si", 0.1662, 0.1676, 0.5549], ["Si", 0.3337, 0.5, 0.5545], ["Si", 0.5012, 0.8346, 0.5548], ["Si", 0.4994, 0.3335, 0.5549], ["Si", 0.6672, 0.6664, 0.5545], ["Si", 0.8341, 0.0008, 0.5547], ["Si", 0.6673, 0.1681, 0.5544], ["Si", 0.834, 0.5004, 0.5548], ["Si", 0.9991, 0.8316, 0.5546], ["Si", 0.9997, 0.3347, 0.5545], ["C", 0.1667, 0.5, 0.5407], ["C", 0.3333, 0.8333, 0.5407], ["C", 0.1667, 1.0, 0.5407], ["C", 0.3333, 0.3333, 0.5407], ["C", 0.5, 0.6667, 0.5407], ["C", 0.5, 0.1667, 0.5407], ["C", 0.6667, 0.5, 0.5407], ["C", 0.8333, 0.8333, 0.5407], ["C", 0.6667, 1.0, 0.5407], ["C", 0.8333, 0.3333, 0.5407], ["C", 0.0, 0.6667, 0.5407], ["C", 0.0, 0.1667, 0.5407], ["Si", 0.1667, 0.5, 0.4985], ["Si", 0.3333, 0.8333, 0.4985], ["Si", 0.1667, 1.0, 0.4985], ["Si", 0.3333, 0.3333, 0.4985], ["Si", 0.5, 0.6667, 0.4985], ["Si", 0.5, 0.1667, 0.4985], ["Si", 0.6667, 0.5, 0.4985], ["Si", 0.8333, 0.8333, 0.4985], ["Si", 0.6667, 1.0, 0.4985], ["Si", 0.8333, 0.3333, 0.4985], ["Si", 0.0, 0.6667, 0.4985], ["Si", 0.0, 0.1667, 0.4985], ["C", 0.1667, 0.6667, 0.4844], ["C", 0.3333, 0.0, 0.4844], ["C", 0.1667, 0.1667, 0.4844], ["C", 0.3333, 0.5, 0.4844], ["C", 0.5, 0.8333, 0.4844], ["C", 0.5, 0.3333, 0.4844], ["C", 0.6667, 0.6667, 0.4844], ["C", 0.8333, 0.0, 0.4844], ["C", 0.6667, 0.1667, 0.4844], ["C", 0.8333, 0.5, 0.4844], ["C", 0.0, 0.8333, 0.4844], ["C", 0.0, 0.3333, 0.4844], ["Si", 0.1667, 0.6667, 0.4424], ["Si", 0.3333, 0.0, 0.4424], ["Si", 0.1667, 0.1667, 0.4424], ["Si", 0.3333, 0.5, 0.4424], ["Si", 0.5, 0.8333, 0.4424], ["Si", 0.5, 0.3333, 0.4424], ["Si", 0.6667, 0.6667, 0.4424], ["Si", 0.8333, 0.0, 0.4424], ["Si", 0.6667, 0.1667, 0.4424], ["Si", 0.8333, 0.5, 0.4424], ["Si", 0.0, 0.8333, 0.4424], ["Si", 0.0, 0.3333, 0.4424], ["C", 1.0, 0.5, 0.4285], ["C", 0.1667, 0.8333, 0.4285], ["C", 0.0, 0.0, 0.4285], ["C", 0.1667, 0.3333, 0.4285], ["C", 0.3333, 0.6667, 0.4285], ["C", 0.3333, 0.1667, 0.4285], ["C", 0.5, 0.5, 0.4285], ["C", 0.6667, 0.8333, 0.4285], ["C", 0.5, 1.0, 0.4285], ["C", 0.6667, 0.3333, 0.4285], ["C", 0.8333, 0.6667, 0.4285], ["C", 0.8333, 0.1667, 0.4285], ["Si", 1.0, 0.5, 0.3863], ["Si", 0.1667, 0.8333, 0.3863], ["Si", 0.0, 0.0, 0.3863], ["Si", 0.1667, 0.3333, 0.3863], ["Si", 0.3333, 0.6667, 0.3863], ["Si", 0.3333, 0.1667, 0.3863], ["Si", 0.5, 0.5, 0.3863], ["Si", 0.6667, 0.8333, 0.3863], ["Si", 0.5, 1.0, 0.3863], ["Si", 0.6667, 0.3333, 0.3863], ["Si", 0.8333, 0.6667, 0.3863], ["Si", 0.8333, 0.1667, 0.3863], ["C", 0.1667, 0.6667, 0.3722], ["C", 0.3333, 0.0, 0.3722], ["C", 0.1667, 0.1667, 0.3722], ["C", 0.3333, 0.5, 0.3722], ["C", 0.5, 0.8333, 0.3722], ["C", 0.5, 0.3333, 0.3722], ["C", 0.6667, 0.6667, 0.3722], ["C", 0.8333, 0.0, 0.3722], ["C", 0.6667, 0.1667, 0.3722], ["C", 0.8333, 0.5, 0.3722], ["C", 0.0, 0.8333, 0.3722], ["C", 0.0, 0.3333, 0.3722], ["H", 0.1667, 0.6667, 0.3484], ["H", 0.3333, 0.0, 0.3484], ["H", 0.1667, 0.1667, 0.3484], ["H", 0.3333, 0.5, 0.3484], ["H", 0.5, 0.8333, 0.3484], ["H", 0.5, 0.3333, 0.3484], ["H", 0.6667, 0.6667, 0.3484], ["H", 0.8333, 0.0, 0.3484], ["H", 0.6667, 0.1667, 0.3484], ["H", 0.8333, 0.5, 0.3484], ["H", 0.0, 0.8333, 0.3484], ["H", 0.0, 0.3333, 0.3484], ["Si", 0.9991, 0.4983, 0.0007], ["Si", 0.1584, 0.8289, 0.9992], ["Si", 0.9936, 0.9953, 0.0008], ["Si", 0.1675, 0.3352, 0.9985], ["Si", 0.3356, 0.6701, 0.002], ["Si", 0.324, 0.1611, 0.9985], ["Si", 0.4973, 0.4919, 0.9993], ["Si", 0.663, 0.8306, 0.9969], ["Si", 0.4985, 0.9972, 0.9989], ["Si", 0.6616, 0.3227, 0.0024], ["Si", 0.8273, 0.6553, 0.0006], ["Si", 0.8297, 0.1642, 0.0013], ["C", 0.1664, 0.6669, 0.0145], ["C", 0.3292, 0.9963, 0.0121], ["C", 0.1616, 0.1657, 0.0138], ["C", 0.3339, 0.5002, 0.0135], ["C", 0.5008, 0.8331, 0.0138], ["C", 0.494, 0.3261, 0.0146], ["C", 0.663, 0.6635, 0.0123], ["C", 0.8283, 0.9955, 0.0132], ["C", 0.662, 0.1594, 0.0157], ["C", 0.8309, 0.4928, 0.0155], ["C", 0.9934, 0.8277, 0.0145], ["C", 0.0003, 0.3317, 0.0133], ["Si", 0.1667, 0.6674, 0.0563], ["Si", 0.3327, 0.9996, 0.0552], ["Si", 0.1658, 0.1672, 0.0558], ["Si", 0.3338, 0.4998, 0.0559], ["Si", 0.5008, 0.8337, 0.056], ["Si", 0.4982, 0.3314, 0.0561], ["Si", 0.666, 0.6665, 0.0553], ["Si", 0.8319, 0.9984, 0.0557], ["Si", 0.6653, 0.1651, 0.0568], ["Si", 0.8333, 0.4986, 0.0566], ["Si", 0.9985, 0.832, 0.0561], ["Si", 0.0005, 0.3331, 0.0558], ["C", 0.1667, 0.5, 0.07], ["C", 0.3333, 0.8333, 0.07], ["C", 0.1667, 1.0, 0.07], ["C", 0.3333, 0.3333, 0.07], ["C", 0.5, 0.6667, 0.07], ["C", 0.5, 0.1667, 0.07], ["C", 0.6667, 0.5, 0.07], ["C", 0.8333, 0.8333, 0.07], ["C", 0.6667, 1.0, 0.07], ["C", 0.8333, 0.3333, 0.07], ["C", 0.0, 0.6667, 0.07], ["C", 0.0, 0.1667, 0.07], ["Si", 0.1667, 0.5, 0.1122], ["Si", 0.3333, 0.8333, 0.1122], ["Si", 0.1667, 1.0, 0.1122], ["Si", 0.3333, 0.3333, 0.1122], ["Si", 0.5, 0.6667, 0.1122], ["Si", 0.5, 0.1667, 0.1122], ["Si", 0.6667, 0.5, 0.1122], ["Si", 0.8333, 0.8333, 0.1122], ["Si", 0.6667, 1.0, 0.1122], ["Si", 0.8333, 0.3333, 0.1122], ["Si", 0.0, 0.6667, 0.1122], ["Si", 0.0, 0.1667, 0.1122], ["C", 0.1667, 0.6667, 0.1263], ["C", 0.3333, 0.0, 0.1263], ["C", 0.1667, 0.1667, 0.1263], ["C", 0.3333, 0.5, 0.1263], ["C", 0.5, 0.8333, 0.1263], ["C", 0.5, 0.3333, 0.1263], ["C", 0.6667, 0.6667, 0.1263], ["C", 0.8333, 0.0, 0.1263], ["C", 0.6667, 0.1667, 0.1263], ["C", 0.8333, 0.5, 0.1263], ["C", 0.0, 0.8333, 0.1263], ["C", 0.0, 0.3333, 0.1263], ["Si", 0.1667, 0.6667, 0.1683], ["Si", 0.3333, 0.0, 0.1683], ["Si", 0.1667, 0.1667, 0.1683], ["Si", 0.3333, 0.5, 0.1683], ["Si", 0.5, 0.8333, 0.1683], ["Si", 0.5, 0.3333, 0.1683], ["Si", 0.6667, 0.6667, 0.1683], ["Si", 0.8333, 0.0, 0.1683], ["Si", 0.6667, 0.1667, 0.1683], ["Si", 0.8333, 0.5, 0.1683], ["Si", 0.0, 0.8333, 0.1683], ["Si", 0.0, 0.3333, 0.1683], ["C", 1.0, 0.5, 0.1822], ["C", 0.1667, 0.8333, 0.1822], ["C", 0.0, 0.0, 0.1822], ["C", 0.1667, 0.3333, 0.1822], ["C", 0.3333, 0.6667, 0.1822], ["C", 0.3333, 0.1667, 0.1822], ["C", 0.5, 0.5, 0.1822], ["C", 0.6667, 0.8333, 0.1822], ["C", 0.5, 1.0, 0.1822], ["C", 0.6667, 0.3333, 0.1822], ["C", 0.8333, 0.6667, 0.1822], ["C", 0.8333, 0.1667, 0.1822], ["Si", 1.0, 0.5, 0.2244], ["Si", 0.1667, 0.8333, 0.2244], ["Si", 0.0, 0.0, 0.2244], ["Si", 0.1667, 0.3333, 0.2244], ["Si", 0.3333, 0.6667, 0.2244], ["Si", 0.3333, 0.1667, 0.2244], ["Si", 0.5, 0.5, 0.2244], ["Si", 0.6667, 0.8333, 0.2244], ["Si", 0.5, 1.0, 0.2244], ["Si", 0.6667, 0.3333, 0.2244], ["Si", 0.8333, 0.6667, 0.2244], ["Si", 0.8333, 0.1667, 0.2244], ["C", 0.1667, 0.6667, 0.2385], ["C", 0.3333, 0.0, 0.2385], ["C", 0.1667, 0.1667, 0.2385], ["C", 0.3333, 0.5, 0.2385], ["C", 0.5, 0.8333, 0.2385], ["C", 0.5, 0.3333, 0.2385], ["C", 0.6667, 0.6667, 0.2385], ["C", 0.8333, 0.0, 0.2385], ["C", 0.6667, 0.1667, 0.2385], ["C", 0.8333, 0.5, 0.2385], ["C", 0.0, 0.8333, 0.2385], ["C", 0.0, 0.3333, 0.2385], ["H", 0.1667, 0.6667, 0.2624], ["H", 0.3333, 0.0, 0.2624], ["H", 0.1667, 0.1667, 0.2624], ["H", 0.3333, 0.5, 0.2624], ["H", 0.5, 0.8333, 0.2624], ["H", 0.5, 0.3333, 0.2624], ["H", 0.6667, 0.6667, 0.2624], ["H", 0.8333, 0.0, 0.2624], ["H", 0.6667, 0.1667, 0.2624], ["H", 0.8333, 0.5, 0.2624], ["H", 0.0, 0.8333, 0.2624], ["H", 0.0, 0.3333, 0.2624], ["N", 0.4778, 0.4596, 0.83], ["N", 0.4813, 0.2592, 0.862], ["O", 0.9925, 0.986, 0.9641], ["Si", 0.0698, 0.5165, 0.7274], ["Si", 0.1073, 0.4325, 0.8641], ["Si", 0.3363, 0.3305, 0.8056], ["Si", 0.7826, 0.6035, 0.8954], ["N", 0.1256, 0.8255, 0.9607], ["N", 0.3384, 0.4257, 0.7177], ["Si", 0.84, 0.8367, 0.665], ["Si", 0.7589, 0.2906, 0.7243], ["Al", 0.3257, 0.3311, 0.8656], ["N", 0.8984, 0.438, 0.7059], ["Al", 0.3785, 0.0223, 0.8719], ["N", 0.5425, 0.7153, 0.7022], ["O", 0.5358, 0.0404, 0.6471], ["O", 0.6665, 0.053, 0.8695], ["Si", 0.4827, 0.4075, 0.731], ["Si", 0.7087, 0.6282, 0.7733], ["N", 0.1402, 0.1296, 0.7405], ["N", 0.7375, 0.6827, 0.8108], ["N", 0.478, 0.6977, 0.805], ["N", 0.7309, 0.7097, 0.9115], ["N", 0.2357, 0.8554, 0.8915], ["N", 0.0015, 0.9699, 0.6484], ["Si", 0.0043, 0.0946, 0.8161], ["O", 0.9543, 0.7037, 0.6988], ["N", 0.0669, 0.3654, 0.7419], ["N", 0.4573, 0.808, 0.905], ["N", 0.2055, 0.5686, 0.6993], ["O", 0.2568, 0.4404, 0.8731], ["N", 0.9561, 0.6553, 0.9099], ["Si", 0.0328, 0.0383, 0.7098], ["N", 0.6619, 0.3394, 0.6502], ["Al", 0.4856, 0.1268, 0.771], ["Si", 0.6326, 0.4774, 0.6662], ["N", 0.2834, 0.1525, 0.9601], ["N", 0.3187, 0.962, 0.7516], ["Si", 0.6736, 0.1671, 0.9489], ["Si", 0.3675, 0.6046, 0.7175], ["N", 0.7363, 0.5391, 0.8602], ["N", 0.1695, 0.0028, 0.6987], ["Si", 0.2669, 0.7174, 0.8926], ["Si", 0.4916, 0.8376, 0.943], ["N", 0.7972, 0.7569, 0.7464], ["Si", 0.9282, 0.5757, 0.6771], ["N", 0.6546, 0.3073, 0.9641], ["O", 0.69, 0.3667, 0.8134], ["N", 0.2004, 0.3747, 0.959], ["Si", 0.1716, 0.9925, 0.6621], ["Si", 0.6571, 0.4606, 0.9503], ["Al", 0.8304, 0.8925, 0.8699], ["O", 0.1134, 0.4546, 0.8273], ["N", 0.0314, 0.5463, 0.6506], ["N", 0.0299, 0.5255, 0.9624], ["N", 0.8325, 0.1914, 0.6496], ["Si", 0.6701, 0.1857, 0.6624], ["N", 0.6425, 0.8301, 0.9576], ["N", 0.3605, 0.6666, 0.6485], ["O", 0.4595, 0.114, 0.9073], ["Si", 0.2313, 0.0754, 0.8169], ["Si", 0.8621, 0.6781, 0.8367], ["O", 0.2013, 0.5829, 0.9166], ["N", 0.8547, 0.909, 0.6991], ["Si", 0.0644, 0.8223, 0.8914], ["N", 0.5259, 0.5316, 0.7619], ["N", 0.9256, 0.1593, 0.7897], ["O", 0.6566, 0.4291, 0.9136], ["Si", 0.7258, 0.0734, 0.7738], ["N", 0.2515, 0.4045, 0.7842], ["Si", 0.5638, 0.8768, 0.8714], ["O", 0.8969, 0.0257, 0.8428], ["Si", 0.9856, 0.6541, 0.947], ["Si", 0.3309, 0.3258, 0.9441], ["Si", 0.7203, 0.8336, 0.7263], ["O", 0.7334, 0.2004, 0.916], ["N", 0.9872, 0.4558, 0.785], ["N", 0.7885, 0.5284, 0.7636], ["N", 0.3519, 0.6746, 0.7502], ["O", 0.2684, 0.9899, 0.8407], ["O", 0.1791, 0.8567, 0.6465], ["Si", 0.0524, 0.341, 0.7807], ["Si", 0.7541, 0.8549, 0.9273], ["N", 0.9468, 0.808, 0.8637], ["Si", 0.1902, 0.5443, 0.6628], ["N", 0.0937, 0.6723, 0.7431], ["N", 0.6334, 0.7772, 0.8576], ["O", 0.0654, 0.988, 0.8025], ["N", 0.196, 0.2137, 0.8311], ["Si", 0.1344, 0.9872, 0.9473], ["N", 0.8172, 0.6118, 0.963], ["N", 0.683, 0.8194, 0.6484], ["O", 0.7127, 0.958, 0.7462], ["N", 0.5112, 0.5175, 0.6499], ["N", 0.7102, 0.213, 0.7571], ["N", 0.9568, 0.2995, 0.8778], ["O", 0.3032, 0.141, 0.6467], ["O", 0.3423, 0.685, 0.9634], ["N", 0.2557, 0.749, 0.7983], ["Si", 0.9955, 0.2434, 0.6662], ["N", 0.9561, 0.617, 0.818], ["N", 0.5566, 0.9976, 0.7919], ["O", 0.6137, 0.4696, 0.702], ["N", 0.8169, 0.9947, 0.9041], ["N", 0.8103, 0.6387, 0.6532], ["N", 0.4451, 0.2344, 0.7352], ["O", 0.6631, 0.1783, 0.6979], ["Si", 0.6017, 0.3971, 0.8401], ["Si", 0.2564, 0.7794, 0.7595], ["Si", 0.2783, 0.0795, 0.7327], ["Si", 0.4935, 0.274, 0.8995], ["Si", 0.5803, 0.6593, 0.8286], ["Si", 0.1779, 0.5194, 0.9486], ["O", 0.0867, 0.9627, 0.9128], ["Si", 0.8416, 0.472, 0.794], ["Si", 0.8155, 0.1537, 0.8906], ["O", 0.4356, 0.865, 0.8478], ["O", 0.1653, 0.6142, 0.8658], ["Si", 0.5225, 0.6832, 0.6644], ["O", 0.8126, 0.1678, 0.9657], ["N", 0.5202, 0.9981, 0.9601], ["N", 0.0418, 0.1958, 0.6966], ["N", 0.4982, 0.4578, 0.9611], ["Al", 0.9204, 0.6766, 0.7384], ["Si", 0.164, 0.2936, 0.7269], ["N", 0.3626, 0.3148, 0.9079], ["Si", 0.4384, 0.8375, 0.8104], ["Si", 0.3954, 0.5792, 0.7759], ["N", 0.1465, 0.3699, 0.6481], ["N", 0.3767, 0.1957, 0.7956], ["Si", 0.0998, 0.5906, 0.8119]]}, "definitions": "The barrier for holes is the channel's valence edge less the insulator's, and that for electrons is the insulator's conduction edge less the channel's. By our own rule, the glass's valence edge passes over one filled level for every 20 anions, which in oxides usually puts it 0.2 to 0.7 eV under the highest, and with nitrogen can put it further. Its conduction edge passes over up to as many empty levels that are spread over fewer than ten atoms.", "run_times": ["r²SCAN and HSE06 on the channel's crystal (8 atoms): 8 s on 16 vCPUs (Intel Xeon).", "melt, quench and vibrations of the glass with PET-MAD, 6 runs (127 atoms): 2,326 to 2,972 s each on 4 vCPUs (AMD EPYC).", "r²SCAN relaxation of the glass in the DFT code, 6 runs (127 atoms): 97 to 188 s each on 16 vCPUs (AMD EPYC, Intel Xeon).", "levels of the glass in the DFT code, once with HSE06 and twice with dielectric-dependent PBE0, 6 runs (127 atoms): 137 to 743 s each on 16 vCPUs (AMD EPYC, Intel Xeon).", "melt and quench of the insulator on the channel with PET-MAD, 10 runs (299 atoms): 619 to 1,753 s each on 16 vCPUs (AMD EPYC, Intel Xeon).", "r²SCAN relaxation of the stack in the DFT code, 10 runs (395 atoms): 147 to 484 s each on 16 vCPUs (Intel Xeon)."]}